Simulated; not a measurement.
{"formula": "La3Ir2Si3", "space_group": "Cmcm", "property": "relaxed structure and formation energy", "method": {"name": "r²SCAN", "program": "dft", "known_error": "On alloys and other crystals with few anions or none in our tests, it missed measured formation enthalpies by 0.05 eV per atom and volumes by 1.5% on average. Its competing phases and elements may have used any of our builds. Put on one zero, their energies agreed within 0.13 meV per atom in nine of ten, but about one magnetic run in fifty ended in another state."}, "notes": ["A learned potential took the relaxation's first steps, and DFT finished it. No distortion of lower symmetry was looked for, except any that an order of spins or orbitals brings, so the crystal may be unstable against one.", "The values with spin–orbit coupling rest on a further run, with no atom moved. All the others leave it out.", "The hull is built from a list of measured and predicted phases of these elements, in the same method. Most of those were relaxed by a learned potential and then loosely by DFT, which in a few left the potential's cell as it was.", "In our tests the cohesive energies of 22 transition metals missed by 0.4 eV per atom on average, and a compound carries its elements' errors in proportion.", "The states at the Fermi level are averaged over about 0.1 eV.", "A label such as La1 counts that element's sites, in the structure's order.", "The formation energy is relative to double hcp La, fcc Ir and diamond Si.", "Our list of phases has no other structure of this formula, so none was compared."], "values": {"formation_energy_eV_per_atom": -0.935, "energy_above_hull_meV_per_atom": 92, "cohesive_energy_eV_per_atom": 5.94, "band_gap_eV": 0.0, "states_at_fermi_level_per_eV_per_atom": 0.66, "unenhanced_sommerfeld_coefficient_mJ_per_K2_per_mol_of_atoms": 1.56, "density_g_per_cm3": 8.2, "volume_Å3_per_atom": 22.41, "magnetic_order": "none", "formation_energy_with_spin_orbit_eV_per_atom": -0.937, "band_gap_with_spin_orbit_eV": 0.0, "states_at_fermi_level_with_spin_orbit_per_eV_per_atom": 0.65, "dimensions_of_bonding": 3, "is_polar": false, "nearest_neighbours_Å": {"Ir–Si": 2.42, "La–Si": 3.09}, "neighbours": {"La1": "5 Si (2 at 3.09, 2 at 3.16 and 1 at 3.51 Å), 4 Ir at 3.10 Å and 6 La (4 at 3.90 and 2 at 3.92 Å)", "La2": "7 Si (5 at 3.17 to 3.20 and 2 at 3.59 Å), 4 Ir (2 at 3.23, 1 at 3.31 and 1 at 3.56 Å) and 4 La (1 at 3.45, 2 at 3.90 and 1 at 3.92 Å)", "Ir": "4 Si (2 at 2.42, 1 at 2.47 and 1 at 2.55 Å) and 6 La at 3.10 to 3.56 Å", "Si1": "2 Ir at 2.55 Å (112° apart) and 7 La (2 at 3.09, 4 at 3.18 and 1 at 3.51 Å)", "Si2": "3 Ir (2 at 2.42 and 1 at 2.47 Å), 2 Si at 3.02 Å and 6 La (4 at 3.16 to 3.20 and 2 at 3.59 Å)"}, "shortest_distances_of_other_pairs_Å": {"Ir–Ir": 3.85}, "lowest_mixture_of_other_formulas": [{"formula": "LaIrSi", "space_group": "P2_13", "share_of_atoms": 0.75, "formation_energy_eV_per_atom": -1.099, "structure_is_from": "the Materials Project"}, {"formula": "LaSi", "space_group": "Cmcm", "share_of_atoms": 0.25, "formation_energy_eV_per_atom": -0.809, "structure_is_from": "the Materials Project"}], "energy_above_that_mixture_meV_per_atom": 92}, "structure": {"cell": {"a": 4.223, "b": 11.524, "c": 14.74}, "sites": [["La", "4c", 0, 0.1471, 0.25], ["La", "8f", 0, 0.432, 0.1041], ["Ir", "8f", 0, 0.2805, 0.6065], ["Si", "4c", 0, 0.8424, 0.25], ["Si", "8f", 0, 0.1684, 0.0361]], "relaxed_in": "r²SCAN", "before_relaxation": {"source": "a calculated one from the Alexandria database", "space_group": "Cmcm", "cell": {"a": 4.24, "b": 11.458, "c": 14.752}, "sites": [["La", "4c", 0, 0.1468, 0.25], ["La", "8f", 0, 0.4311, 0.1052], ["Ir", "8f", 0, 0.2814, 0.6058], ["Si", "4c", 0, 0.8429, 0.25], ["Si", "8f", 0, 0.1632, 0.0362]]}}, "notes_on_the_results": {"notes": ["No lower state came from starting with parallel or opposed spins."]}, "run_times": {"relaxation_and_ground_state": ["The learned potential PET-MAD, first guess at the structure, which DFT may not use (16 atoms): 14 s on 4 vCPUs (AMD EPYC).", "r²SCAN single point, 2 runs (16 atoms): 20 s (24 k-points, spin-polarised) and 33 s (96 k-points, light settings) on 4 vCPUs (Intel Xeon).", "r²SCAN single point, 9 runs: from 10 s to 60 s (both of those: 16 atoms, 96 k-points, spin-polarised, light settings) on 16 vCPUs, summing to 3.5 min.", "r²SCAN relaxation, 2 runs (16 atoms): 14 s (288 k-points, 4 steps) and 31 s (120 k-points, 6 steps) on 16 vCPUs.", "r²SCAN single point with band energies (16 atoms, 180 k-points, bands at 150 k-points): 15 s on 16 vCPUs (AMD EPYC).", "r²SCAN single point with density of states (16 atoms, 54 k-points, 432-point k-mesh for the density of states): 10 s on 16 vCPUs (AMD EPYC).", "r²SCAN+SOC single point with density of states (16 atoms, 54 k-points, 432-point k-mesh for the density of states): 62 s on 16 vCPUs (Intel Xeon).", "Together these used 96 vCPU-minutes."]}}